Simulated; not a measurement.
{"material": "amorphous Ga₂₀S₄₄Se₃₆", "nominal_atomic_percent": {"Ga": 20.0, "S": 44.0, "Se": 36.0}, "how_its_cells_were_made": "A learned potential (a NEP) cooled 6 melts of about 100 atoms (starting temperature 1200 K) at 0.7 K/ps, under 0.3 GPa, and another, PET-MAD, annealed them. VASP, in r²SCAN+rVV10 without spin, then relaxed each glass's atoms and volume at 0 K. The melts were cooled under a load, which was chosen to bring six trial glasses near their measured densities. So fast a quench leaves more disorder than a real glass has, and the composition may really crystallise or unmix.", "cell": "Number 5 of 6. One cell's values scatter about the glass's.", "atoms_in_the_cell": {"Ga": 20, "S": 44, "Se": 36}, "structure": {"method": "A learned potential's quench, last relaxed in r²SCAN+rVV10 by our DFT code.", "cubic_cell_side_angstrom": 13.873, "positions_angstrom": {"Ga": [[11.22, 2.01, 4.43], [12.19, 7.63, 6.08], [7.52, 3.16, 12.33], [9.05, 6.08, 0.69], [1.56, 9.15, 1.72], [9.34, 3.4, 9.35], [7.42, 1.04, 8.58], [3.5, 0.65, 12.01], [8.66, 8.09, 6.24], [1.95, 9.74, 4.67], [7.44, 4.62, 7.19], [3.84, 13.74, 8.52], [6.19, 5.65, 10.45], [3.34, 10.22, 7.8], [6.83, 11.53, 8.03], [10.13, 5.41, 4.4], [6.4, 8.95, 9.81], [10.89, 3.96, 12.26], [4.58, 11.21, 10.94], [11.47, 3.47, 1.4]], "S": [[12.88, 12.46, 10.83], [5.53, 4.0, 11.86], [8.62, 2.62, 7.3], [12.83, 9.78, 6.58], [4.71, 12.02, 7.21], [5.29, 1.47, 9.02], [5.14, 1.56, 2.1], [12.29, 4.92, 13.75], [0.12, 12.27, 3.45], [9.16, 9.36, 0.87], [7.64, 2.6, 4.01], [9.63, 4.53, 2.31], [8.16, 5.4, 9.21], [2.48, 1.0, 0.15], [5.18, 4.55, 7.1], [4.9, 9.1, 2.67], [8.02, 6.01, 5.4], [3.0, 12.8, 10.56], [11.19, 7.37, 4.09], [0.08, 10.48, 0.57], [6.69, 7.6, 11.5], [12.14, 0.32, 5.77], [11.41, 3.6, 10.12], [6.8, 11.22, 10.34], [4.05, 9.28, 9.8], [1.84, 0.54, 7.64], [8.44, 1.75, 10.64], [4.66, 10.95, 13.24], [7.07, 6.84, 1.47], [8.89, 5.07, 12.47], [0.61, 8.35, 3.55], [1.24, 11.87, 5.12], [2.67, 7.83, 0.25], [10.4, 7.39, 7.65], [11.17, 3.9, 5.63], [5.77, 1.92, 4.1], [1.35, 11.17, 8.35], [7.05, 9.21, 7.58], [10.47, 7.82, 0.34], [12.65, 2.13, 2.69], [3.28, 10.45, 2.7], [7.51, 10.93, 4.31], [8.32, 13.09, 7.59], [6.42, 4.91, 1.92]], "Se": [[0.52, 9.29, 9.17], [10.44, 1.89, 13.62], [9.06, 0.86, 3.83], [2.25, 2.47, 6.72], [5.77, 9.58, 4.64], [10.58, 9.0, 9.15], [1.51, 3.77, 3.35], [1.33, 9.43, 11.44], [3.23, 8.51, 6.2], [0.99, 6.42, 0.31], [1.88, 6.11, 10.76], [4.35, 4.82, 1.25], [13.32, 9.19, 12.79], [1.8, 4.75, 12.65], [4.86, 13.27, 2.31], [9.23, 9.44, 4.32], [0.29, 6.36, 6.53], [12.08, 11.21, 3.64], [9.62, 12.49, 12.64], [13.37, 13.26, 12.73], [10.34, 11.17, 0.64], [11.17, 10.75, 7.58], [0.57, 1.95, 10.41], [2.8, 2.65, 10.85], [4.64, 6.06, 8.61], [13.49, 6.43, 10.22], [13.43, 1.82, 12.49], [10.59, 12.03, 10.63], [2.7, 13.04, 1.28], [10.79, 12.63, 5.17], [5.9, 0.37, 12.23], [8.15, 1.85, 0.38], [3.23, 5.34, 3.29], [13.24, 5.11, 8.27], [6.2, 12.43, 13.68], [2.31, 1.85, 4.41]]}}, "density": {"method": "The volume that VASP's r²SCAN+rVV10 gave after the learned potential's quench.", "known_error": "It was about 4% under the measured density in 32 chalcogenide glasses and films.", "g_per_cm3": 3.51}, "thermal_conductivity": {"method": "Calculated by the harmonic theory of Allen and Feldman, in r²SCAN+rVV10 without spin, by our plane-wave PAW DFT code. That relaxed the cell's atoms again at its volume, to 0.003 eV/Å, and found its force constants by perturbation theory, at 420 eV and Γ. They were interpolated to 4×4×4 wavevectors. The long-ranged forces of the Born charges are left out in this cell, where the filled and empty levels at that k-point, which may be a defect's, lie within 0.5 eV, and the levels there are smeared by 0.05 eV. A mode's diffusivity sums its couplings to the others by the heat flux, and we gave that sum's delta function a Gaussian's standard deviation of 0.49 meV, which is four spacings of the lower half of the modes. The modes have Bose–Einstein statistics, and the structure is frozen at every temperature. Anharmonicity, the long free paths of sound waves, any electrons' heat and a film's interfaces are left out.", "known_error": "It usually reads low, and it failed its check on changes. For about 35 chalcogenide glasses and films at room temperature, it gave a median of about 0.75 of the measured value, and 0.6 to 1.15 for eight in ten. Most bulk selenides read about 0.7, as did Ge₂Sb₂Te₅, the best-measured film, while one laboratory's films and two Te-rich glasses mostly read high. It followed the changes among bulk Ge–Ga–Se glasses, but among like tellurides it did worse than assuming none. Other temperatures are unchecked, and many such glasses soften or crystallise below 600 K.", "at_300_k_w_per_m_k": 0.164, "along_x_y_and_z_at_300_k_w_per_m_k": [0.148, 0.171, 0.175], "by_temperature_w_per_m_k": {"100 K": 0.145, "150 K": 0.156, "200 K": 0.16, "250 K": 0.163, "300 K": 0.164, "400 K": 0.166, "500 K": 0.167, "600 K": 0.167}}, "run_times": ["r²SCAN+rVV10 relaxation, perturbation theory and Allen–Feldman sums in our DFT code (100 atoms): 2,401 s on 16 vCPUs (AMD EPYC)."]}